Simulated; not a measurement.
{"subject": "Diffusion of one Ir adatom on monolayer 1T-HfSe₂", "series": ["Adatoms on monolayer 1T-HfSe₂, in which the adatom changes", "Ir adatoms on free-standing monolayers, in which the monolayer changes"], "substrate": "The cell has Hf₁₆Se₃₂ and one adatom, in 15.02 × 15.02 Å at 60°, and is 18.6 Å high. The sheet is free-standing, with no atom held, and its unstrained r²SCAN+rVV10 lattice constant is 3.755 Å. The clean slab was relaxed in each semilocal method, also from one random shake, which found nothing lower by over 0.02 eV.", "method": {"r²SCAN+rVV10": "Plane-wave PAW in the DFT code, with a cutoff of 570 eV (the middle of a smooth one), 2 × 2 k-points centred on Γ, Gaussian smearing of 0.01 eV extrapolated to zero, and a dipole correction. Spin is collinear, with a free moment. Each site and saddle is converged to 0.03 eV/Å on DFT's own forces, and each saddle's DFT curvature along its path is negative or nearly zero, unless a doubt says otherwise. Forces had an SCF tolerance of 1e-6 eV an atom, which is looser than the default. Each energy had the default, and the program's search for lower electronic states.", "rev-vdW-DF2": "Converged in the same way at its own lattice constant (-0.1%), with a cutoff of 420 eV. Its points began at r²SCAN+rVV10's, and it had no search of its own for other sites or paths.", "PBEsol": "Converged in the same way at its own lattice constant (-1.2%), with a cutoff of 420 eV. Its points began at r²SCAN+rVV10's, and it had no search of its own for other sites or paths.", "HSE06+D3(BJ)": "Single points on r²SCAN+rVV10's structures, at 420 eV, with the search for lower electronic states. D3 has its published weights, under which its coefficients can jump along a path, so the barriers are HSE06's without it. Only each route's highest saddle was repeated.", "search": "The learned potential PET-MAD-S v1.6.0 and then PET-OMat-S v1.0.0, corrected to this case's 44 r²SCAN+rVV10 points, proposed the structures. From 8 unlike places it found 3 sites and traced 3 paths between sites. Exchange with the surface's atoms isn't covered. Every energy here is DFT's, but which sites a saddle joins, and the stability of each point in other directions, rest on that corrected potential.", "left_out": "The energies have no zero-point or thermal part, and no spin–orbit coupling. The cell is neutral, and the surface has no defects but those named."}, "known_errors": ["Against 87 measured barriers on flat faces, mostly of metals, r²SCAN+rVV10's median error is 26% (0.08 eV), more often too high than too low, which misses our mark of 20%. Between cases that share an adatom or a substrate and differ by over 0.1 eV, it has the right order in 169 of 186 pairs, with a mean error of 47% of the mean difference. The measurements have errors too, and those of different laboratories sometimes differ severalfold. Only 9 of them aren't on metals (Ge(001), Si(001), TiO2(110), graphene), and there the median error is 31% (0.09 eV), or 26% in PBEsol.", "Against 26 measured adsorption energies of metal atoms, nearly all on metals, r²SCAN+rVV10's median error is 26% (0.53 eV; always guessing the measured median gives 15%), and it binds too strongly in 21. That misses our mark of 10%.", "A harder search from other starts, begun on another potential, was made for 10 random cases of this sort. It changed 1 of 8 barriers by over 0.03 eV (+0.03 eV), and 1 more had a value in only one of the searches. Rearranged structures are only met by chance, and it met one over 0.1 eV below the usual search's lowest in none of those cases. In one its lowest site was 0.4 eV (15%) higher.", "In 5 random cases on sheets, a wider cell changed barriers by a mean of 0.01 eV (2% of their mean size) and at most 0.02 eV, and adsorption energies by a mean of 0.03 eV (1% of their mean size) and at most 0.08 eV. In 1 case the larger cell gave no barrier."], "meanings": "An adsorption energy is from the clean slab and the free atom, and is negative where the atom binds. A barrier for hopping is the highest saddle on the lowest route that was found from the adatom's lowest site to a copy of it, less that site's energy. A structure counts as rearranged, and not as a site, if an atom of the slab has left its place, or if the adatom lies over 2 Å below where it would touch the slab from above (by covalent radii).", "doubts": ["Some of these results are doubtful; see the notes after them."], "energies_eV": {"barrier for hopping, in the easiest direction": {"r²SCAN+rVV10": 0.414, "rev-vdW-DF2": 0.497, "PBEsol": 0.621, "HSE06": 0.37}, "adsorption energy": {"r²SCAN+rVV10": -4.912, "rev-vdW-DF2": -5.416, "PBEsol": -6.28, "HSE06+D3(BJ)": -4.782}}, "agreement_between_methods": ["The barrier for hopping spans 0.251 eV among these 4 methods, or 53% of their mean size.", "The adsorption energy spans 1.498 eV among these 4 methods, or 28% of their mean size.", "They agree on the sign of each energy that more than one of them gives."], "rates_per_second": {"about": "At 25, 100, 250 and 400 °C, for crossing one copy of that saddle from the site that its barrier counts from, by transition-state theory with no tunnelling or recrossing. The prefactors haven't been checked against measurements, and an error of 0.1 eV in a barrier changes a rate 49-fold at 25 °C and 5.6-fold at 400 °C.", "hopping, in the easiest direction": {"prefactor": "6.2e12, 7.8e12, 1.1e13, 1.4e13 (assumed to be kT/h, so these rates may be tenfold off or more)", "r²SCAN+rVV10": "6.2e5, 2.0e7, 1.1e9, 1.1e10", "rev-vdW-DF2": "2.5e4, 1.5e6, 1.8e8, 2.7e9", "PBEsol": "2.0e2, 3.2e4, 1.1e7, 3.1e8", "HSE06": "3.5e6, 7.8e7, 3.0e9, 2.4e10", "fastest_over_slowest": "1.7e4, 2.5e3, 2.6e2, 76"}}, "routes_in_r²SCAN+rVV10": {"barrier for hopping, in the easiest direction": "Routes of this height span the whole plane. On the corrected potential one of them has 3 moves, of 1.4, 1.6 and 1.4 Å, and advances by (-1.9, -3.2) Å."}, "sites_and_saddles_in_r²SCAN+rVV10": {"lowest site": {"place": "the site above a chalcogen of the lower plane", "nearest_neighbours_A": "3 Se at 2.41, 1 Hf at 2.77, 2 Hf at 2.78", "height_over_the_clean_slab's_outermost_atom_A": 0.33, "most_displaced_atom_of_the_slab": "Se, by 0.29 Å", "adatom's_Bader_charge_e": -0.47, "adatom's_Hirshfeld_moment_muB": 0.47, "cell's_moment_muB": 1.0, "highest_filled_and_lowest_empty_level_at_the_sampled_k_points_from_the_vacuum_eV": {"HSE06+D3(BJ)": [-5.68, -5.12]}, "atoms_around_the_adatom_A": "Ir 0.00 0.00 0.00; Se -2.07 -1.21 -0.17; Se 0.01 2.40 -0.17; Se 2.08 -1.20 -0.19; Hf -1.81 1.04 -1.82; Hf 0.02 -2.12 -1.80; Hf 1.84 1.04 -1.80; Se 0.02 -0.01 -3.50"}, "saddle of the hop": {"energy_over_the_lowest_site_eV": 0.414, "nearest_neighbours_A": "1 Se at 2.34, 1 Hf at 2.44", "height_over_the_clean_slab's_outermost_atom_A": 0.04, "most_displaced_atom_of_the_slab": "Se, by 1.04 Å, with its neighbours 1 Ir at 2.34, 2 Hf at 2.68 Å", "adatom's_Bader_charge_e": -0.43, "adatom's_Hirshfeld_moment_muB": 0.48, "cell's_moment_muB": 1.0, "highest_filled_and_lowest_empty_level_at_the_sampled_k_points_from_the_vacuum_eV": {"r²SCAN+rVV10": [-5.44, -5.07], "HSE06+D3(BJ)": [-5.66, -4.77]}, "adatom's_rough_share_of_the_motion_along_the_path": 0.32, "atoms_around_the_adatom_A": "Ir 0.00 0.00 0.00; Se 1.95 1.12 0.65; Hf -0.61 -0.35 -2.33; Se -2.42 0.67 -0.21; Se -0.63 -2.43 -0.21; Hf 1.22 2.78 -1.31; Hf 3.03 -0.34 -1.31; Se -0.54 2.03 -3.31; Se 1.49 -1.49 -3.31; Se -0.71 3.97 0.03; Se 3.08 -2.61 0.03; Hf -2.49 2.91 -1.67; Hf 1.28 -3.62 -1.67"}, "other site 1": {"energy_over_the_lowest_site_eV": 0.24, "nearest_neighbours_A": "2 Se at 2.42, 1 Hf at 2.42", "height_over_the_clean_slab's_outermost_atom_A": -0.2, "most_displaced_atom_of_the_slab": "Hf, by 0.89 Å", "adatom's_Bader_charge_e": -0.49, "adatom's_Hirshfeld_moment_muB": 0.46, "cell's_moment_muB": 1.0, "highest_filled_and_lowest_empty_level_at_the_sampled_k_points_from_the_vacuum_eV": {"r²SCAN+rVV10": [-5.74, -5.35]}, "atoms_around_the_adatom_A": "Ir 0.00 0.00 0.00; Se -2.34 0.26 0.53; Se 2.34 0.27 0.53; Hf 0.00 -0.90 -2.25; Se 0.00 -2.71 -0.08; Hf -1.81 2.17 -1.21; Hf 1.81 2.17 -1.21; Se 0.00 3.40 0.33; Se 0.00 1.53 -3.18; Hf -3.83 -0.90 -1.36; Hf 3.83 -0.90 -1.36"}}, "clean_surface": {"band_edges_on_a_Γ_centred_3x3_mesh_from_the_vacuum_eV": {"r²SCAN+rVV10": [-5.9, -4.94], "HSE06+D3(BJ)": [-6.1, -4.78]}, "the_same_at_the_k_points_of_the_adatom's_runs,_which_can_miss_the_edges": {"r²SCAN+rVV10": [-5.9, -4.95], "HSE06+D3(BJ)": [-6.1, -4.78]}}, "free_atom": {"moment_muB": {"r²SCAN+rVV10": 3.0, "rev-vdW-DF2": 3.0, "PBEsol": 3.0, "HSE06+D3(BJ)": 3.0}}, "notes_on_the_results": {"doubts": ["In r²SCAN+rVV10 the lowest site has partly filled or nearly touching levels, so the energy and moment there may depend on the cell and the k-mesh, and no polaron was sought."]}, "run_times": ["r²SCAN+rVV10 scan of a sheet's lattice constant in the DFT code (3 atoms): 20 s on 8 vCPUs (AMD EPYC).", "r²SCAN+rVV10 relaxation of a clean slab (48 atoms): 264 s on 16 vCPUs (AMD EPYC).", "search for sites and paths on the learned potential PET-MAD-S v1.6.0 (49 atoms): 223 s on 8 vCPUs (AMD EPYC).", "r²SCAN+rVV10 single points that steer the search in the DFT code, 5 runs (49 atoms): 16 to 26 s each on one H100.", "search for sites and paths on the learned potential PET-OMat-S v1.0.0, corrected to the DFT points so far, 4 runs (49 atoms): 144 to 280 s each on 8 vCPUs (AMD EPYC, Intel Xeon).", "r²SCAN+rVV10 points that settle a minimum, and its search for lower states, in the DFT code, 2 runs (49 atoms): 56 to 132 s each on one H100.", "r²SCAN+rVV10 points that settle a saddle, and its search for lower states, in the DFT code, 2 runs (49 atoms): 70 to 163 s each on one H100.", "r²SCAN+rVV10 single point of a clean slab, with the search for lower states, in the DFT code (48 atoms): 337 s on 16 vCPUs (AMD EPYC).", "r²SCAN+rVV10 states of a free atom in the DFT code (1 atoms): 242 s on 8 vCPUs (AMD EPYC).", "r²SCAN+rVV10 single point of a clean slab, for its band edges, in the DFT code (48 atoms): 9 s on one H200.", "rev-vdW-DF2 scan of a sheet's lattice constant in the DFT code (3 atoms): 25 s on 8 vCPUs (AMD EPYC).", "rev-vdW-DF2 relaxation of a clean slab, 2 runs (48 atoms): 17 to 152 s each on 16 vCPUs (AMD EPYC).", "rev-vdW-DF2 single point of a clean slab, with the search for lower states, in the DFT code (48 atoms): 123 s on 16 vCPUs (AMD EPYC).", "rev-vdW-DF2 states of a free atom in the DFT code (1 atoms): 164 s on 8 vCPUs (AMD EPYC).", "rev-vdW-DF2 points that settle a minimum, and its search for lower states, in the DFT code, 2 runs (49 atoms): 28 to 47 s each on one H100.", "rev-vdW-DF2 points that settle a saddle, and its search for lower states, in the DFT code, 2 runs (49 atoms): 45 to 47 s each on one H100.", "PBEsol scan of a sheet's lattice constant in the DFT code (3 atoms): 18 s on 8 vCPUs (AMD EPYC).", "PBEsol relaxation of a clean slab, 2 runs (48 atoms): 10 to 121 s each on 16 vCPUs (AMD EPYC).", "PBEsol single point of a clean slab, with the search for lower states, in the DFT code (48 atoms): 105 s on 16 vCPUs (AMD EPYC).", "PBEsol states of a free atom in the DFT code (1 atoms): 30 s on 8 vCPUs (AMD EPYC).", "PBEsol points that settle a minimum, and its search for lower states, in the DFT code, 2 runs (49 atoms): 35 to 36 s each on one H100.", "PBEsol points that settle a saddle, and its search for lower states, in the DFT code, 2 runs (49 atoms): 44 to 52 s each on one H100.", "HSE06+D3(BJ) single point of a clean slab, with the search for lower states, in the DFT code (48 atoms): 45 s on one H200.", "HSE06+D3(BJ) states of a free atom in the DFT code (1 atoms): 198 s on 8 vCPUs (AMD EPYC).", "HSE06+D3(BJ) single point of a clean slab, for its band edges, in the DFT code (48 atoms): 15 s on one H200.", "HSE06+D3(BJ) single points, with the search for lower states, in the DFT code (49 atoms): 128 s on one H100."]}